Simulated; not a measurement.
{"formula": "Cs2Tl3AgF12", "space_group": "R-3m", "property": "spin–orbit splittings at the band edges", "method": {"name": "r²SCAN with spin–orbit coupling", "program": "dft", "known_error": "In our tests on 11 semiconductors with no atom heavier than tellurium, r²SCAN's split-off energies were typically 5% under the measured ones (in Carrier and Wei, arXiv:cond-mat/0403409), while its gaps are usually too narrow, and its spin splittings have had only one test against measurement (Sakano et al., arXiv:1205.3005)."}, "notes": ["The bands, and so the gap, were made self-consistent with spin–orbit coupling, with no atom moved.", "The crystal has an inversion, which with time reversal keeps every level twofold, so no band's spins are split.", "The remaining notes are on the crystal's structure and ground state.", "r²SCAN puts Cu's and Ag's filled d levels too high, so such a compound's gap is typically 1 to 2 eV too narrow, and can close.", "With spin–orbit coupling a gap in r²SCAN is usually too narrow, so it needn't be nearer the real one than the gap without."], "structure": {"cell": {"a": 8.298, "c": 18.138}, "sites": [["Cs", "6c", 0, 0, 0.3808], ["Tl", "9d", 0.5, 0, 0.5], ["Ag", "3a", 0, 0, 0], ["F", "18h", 0.1354, 0.8646, 0.1743], ["F", "18h", 0.1589, 0.8411, 0.948]], "relaxed_in": "r²SCAN", "starting_structure": "a calculated one from the Alexandria database"}, "values": {"r²SCAN_gap_without_the_coupling_eV": 1.16, "r²SCAN_gap_with_the_coupling_eV": 1.04, "valence_top_at": "Γ", "conduction_bottom_at": "Γ", "valence_spin_splitting_meV": 0, "valence_spin_splitting_coefficient_α_eV_Å": 0, "conduction_spin_splitting_meV": 0, "conduction_spin_splitting_coefficient_α_eV_Å": 0}, "ground_state": {"method": "r²SCAN", "program": "dft", "energy_above_hull_meV_per_atom": 46, "magnetic_order": "none"}, "notes_on_the_results": {"notes": ["Without the coupling, neither edge is a threefold level that lies clear of the other bands, so no split-off energy is given."]}, "run_times": {"this_property": ["r²SCAN+SOC single point with band energies (18 atoms, 3×3×3 k-mesh, with a search for the band edges over many further k-points): 5 s on 16 vCPUs (AMD EPYC)."]}}